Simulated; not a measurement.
{"material": "Bi(0001) on La₂SiO₅(100) (X1 oxyorthosilicate structure)", "family": "metal films on oxides and halides", "design": {"metal": "Bi(0001)", "substrate": "La2SiO5(100)"}, "interface": "Bi(0001) on La₂SiO₅(100) (X1 oxyorthosilicate structure)", "metal_structure": "α-arsenic", "model": "A clean film on a clean face, at 0 K. It is strained to a common cell with at least six of its atoms to a layer, and never to a smaller one or a multiple of that, even where the two lattices match, so it usually meets the face at many different sites. The work of adhesion is the work to part them, or twice the metal's surface energy if that is less. The contact angle follows from it by the Young–Dupré equation.", "method": "r²SCAN+rVV10 with PAW at 450 eV, in the DFT code. The learned potential PET-MAD searched for the face's reconstruction and the film's placing, and DFT relaxed the lowest that it found, with the ceramic's lower half held and the film's outer layers rigid. There is no dipole correction. Each material's crystal and surface energy, and an insulator's band edges, were calculated once beforehand, and aren't among this design's timed runs.", "check_against_measurements": {"summary": "The work of adhesion was compared with published wetting, mostly read at second hand (Harding 1970, Ogino 1973, Li 1992, Gladkikh 2015, and others). Nearly all is of liquid drops, whose works were divided by 0.78, the median ratio of the liquids' measured tensions to the calculated surface energies. On 46 pairs, changes were 0.73 J/m² off, against 0.84 for predicting none, but changes of substrate alone were no better than predicting none, and Fe, Co and Ni on silica came out about 1 J/m² too low. So the least change is supported only for a change of metal. A single contact angle, fitted to all pairs, does better, at 0.60. Pairs that reacted in the laboratory were left out, though some are allowed here, such as Ti on MgO. The angle was not scored, and the height and the barrier are unchecked. Three pairs that were found later, on Y₂O₃ and BaTiO₃, were missed by 0.4 to 0.6 J/m², and leave those figures nearly as they are. Only 16 of the listed crystals were compared, so the rest are unchecked, as are films of Sb, Bi and compounds.", "properties": {"work of adhesion": {"bar": "missed, with an error in a change of 0.73 J/m² where at most 0.45 was allowed, and 73% of signs right where 80% were needed", "least_change_taken_as_resolved": "0.8 J/m²"}}, "failed": {"a work of adhesion's change between two substrates": "an error in a change of 0.68 J/m², against a bar of 0.45 and 0.60 for predicting no change"}}, "warnings": ["There is no spin–orbit coupling, which weakens the bonds of metallic bismuth, and lowers the conduction edge of a compound of lead or bismuth."], "work_of_adhesion_J_per_m2": 0.43, "work_to_part_J_per_m2": 0.43, "work_to_part_before_sides_relax_J_per_m2": 0.51, "work_to_part_by_PET_MAD_J_per_m2": 0.22, "given_back_as_sides_relax_J_per_m2": {"film": 0.05, "ceramic": 0.04}, "contact_angle_degrees": 68, "metal_surface_energy_J_per_m2": 0.31, "ceramic_surface_energy_mean_of_both_faces_J_per_m2": 1.08, "first_layer_above_highest_ceramic_atom_angstrom": 2.82, "first_layer_to_nearest_ceramic_atom": {"Bi–O": {"least_angstrom": 2.75, "mean_angstrom": 3.32, "film_atoms": 6, "film_atoms_near_the_least": 3, "near_means_within_angstrom": 0.35}, "Bi–La": {"least_angstrom": 3.46, "mean_angstrom": 3.79, "film_atoms": 6, "film_atoms_near_the_least": 3, "near_means_within_angstrom": 0.35}, "Bi–Si": {"least_angstrom": 3.56, "mean_angstrom": 4.18, "film_atoms": 6, "film_atoms_near_the_least": 2, "near_means_within_angstrom": 0.35}}, "in_the_top_angstrom_of_a_cell_of_the_bare_face": "6 O, 2 La and 2 Si", "area_angstrom2": 104.9, "film_principal_strains": [0.0369, -0.0469], "angle_as_laid_between_film_shortest_in_plane_bond_and_face_shortest_repeat_degrees": 0.0, "k_mesh": [4, 2, 1], "electron_barrier_with_HSE06_edges_eV": 3.2, "ceramic_HSE06_gap_on_its_mesh_eV": 6.28, "barrier_range_over_the_middle_atoms_eV": 0.62, "barrier_definition": "The bulk's HSE06 conduction edge, lined up on the electrostatic potential at the slab's middle atoms, less the slab's r²SCAN+rVV10 Fermi level. The range is the span of those atoms' line-ups. That span is between single sites of a thin, relaxed slab, and isn't the mean's error. In 173 test designs the innermost atoms alone moved the mean by at most about 0.25 eV.", "bulk_HSE06_and_r2SCAN_edges_seconds_on_16_CPUs": 377, "crystals": ["La₂SiO₅ is indexed in P21/c, with a = 9.288 Å, b = 7.463 Å, c = 7.031 Å, β = 108.5°, as DFT relaxed it. It started from the Materials Project's entry mp-5152, which PET-MAD relaxed first.", "Bi is indexed in R-3m, with a = 4.521 Å, c = 12.034 Å, as DFT relaxed it. It started from the Crystallography Open Database's entry 9009658, which PET-MAD relaxed first."], "structure_relaxed_by_PET_MAD": {"cell_angstrom": [[-7.463, 0.0, 0.0], [0.0, -14.063, 0.0], [0.0, 0.0, 30.781]], "elements": ["O", "O", "O", "O", "La", "La", "La", "La", "O", "O", "O", "O", "Si", "Si", "Si", "Si", "O", "O", "O", "O", "O", "O", "O", "O", "O", "O", "O", "O", "La", "La", "La", "La", "La", "La", "La", "La", "O", "O", "O", "O", "O", "O", "O", "O", "O", "O", "O", "O", "Si", "Si", "Si", "Si", "O", "O", "O", "O", "La", "La", "La", "La", "O", "O", "O", "O", "Bi", "Bi", "Bi", "Bi", "Bi", "Bi", "Bi", "Bi", "Bi", "Bi", "Bi", "Bi", "Bi", "Bi", "Bi", "Bi", "Bi", "Bi", "Bi", "Bi", "Bi", "Bi", "Bi", "Bi", "Bi", "Bi", "Bi", "Bi", "Bi", "Bi", "Bi", "Bi", "Bi", "Bi", "Bi", "Bi"], "positions_angstrom": [[-2.059, -3.655, 5.5], [-2.059, -10.687, 5.5], [-1.668, -0.139, 5.501], [-1.668, -7.17, 5.501], [-4.406, -3.76, 5.561], [-4.406, -10.791, 5.561], [-6.784, -0.244, 5.561], [-6.784, -7.275, 5.561], [-4.18, -1.433, 5.518], [-4.18, -8.465, 5.518], [-7.01, -4.949, 5.517], [-7.01, -11.98, 5.517], [-0.591, -3.838, 6.141], [-0.591, -10.869, 6.141], [-3.137, -0.322, 6.142], [-3.137, -7.353, 6.142], [-4.153, -6.03, 6.192], [-4.153, -13.062, 6.192], [-7.038, -2.514, 6.192], [-7.038, -9.546, 6.192], [-0.87, -4.089, 7.774], [-0.87, -11.12, 7.774], [-2.858, -0.572, 7.774], [-2.858, -7.604, 7.774], [-6.56, -0.21, 7.823], [-6.56, -7.241, 7.823], [-4.633, -3.725, 7.822], [-4.633, -10.756, 7.822], [-4.654, -6.041, 8.697], [-4.654, -13.072, 8.697], [-6.54, -2.526, 8.697], [-6.54, -9.557, 8.697], [-0.947, -6.266, 9.028], [-0.946, -13.299, 9.027], [-2.784, -2.756, 9.02], [-2.785, -9.779, 9.02], [-2.846, -5.092, 9.85], [-2.835, -12.114, 9.848], [-0.894, -1.571, 9.851], [-0.891, -8.608, 9.856], [-4.66, -1.273, 9.861], [-4.646, -8.269, 9.89], [-6.544, -4.772, 9.891], [-6.545, -11.799, 9.893], [-0.42, -6.287, 11.482], [-0.411, -13.317, 11.488], [-3.328, -2.758, 11.488], [-3.328, -9.81, 11.46], [-4.341, -1.44, 11.495], [-4.339, -8.489, 11.521], [-6.876, -4.966, 11.522], [-6.865, -11.993, 11.525], [-0.438, -3.802, 12.039], [-0.451, -10.852, 12.056], [-3.308, -0.268, 11.977], [-3.305, -7.349, 12.084], [-0.686, -1.518, 12.171], [-0.683, -8.544, 12.179], [-3.119, -5.034, 12.172], [-3.034, -12.052, 12.164], [-5.774, -1.586, 12.216], [-5.78, -8.656, 12.222], [-5.45, -5.128, 12.251], [-5.429, -12.141, 12.245], [-5.818, -2.589, 15.175], [-2.102, -4.918, 15.544], [-5.814, -7.267, 15.183], [-2.139, -9.676, 15.439], [-5.908, -11.944, 15.196], [-2.09, -0.179, 15.43], [-0.82, -2.53, 16.963], [-4.78, -4.927, 16.938], [-0.834, -7.319, 16.95], [-4.765, -9.611, 16.894], [-0.871, -11.952, 17.036], [-4.742, -0.229, 16.857], [-0.069, -0.238, 19.657], [-3.8, -2.581, 19.657], [-0.069, -4.925, 19.657], [-3.8, -7.269, 19.657], [-0.069, -9.613, 19.657], [-3.8, -11.956, 19.657], [-6.288, -2.581, 21.27], [-2.556, -4.925, 21.27], [-6.288, -7.269, 21.27], [-2.556, -9.613, 21.27], [-6.288, -11.956, 21.27], [-2.556, -0.238, 21.27], [-1.313, -2.581, 23.668], [-5.044, -4.925, 23.668], [-1.313, -7.269, 23.668], [-5.044, -9.613, 23.668], [-1.313, -11.956, 23.668], [-5.044, -0.238, 23.668], [-0.069, -0.238, 25.281], [-3.8, -2.581, 25.281], [-0.069, -4.925, 25.281], [-3.8, -7.269, 25.281], [-0.069, -9.613, 25.281], [-3.8, -11.956, 25.281]]}, "structure_relaxed_by_DFT": {"cell_angstrom": [[-7.463, 0.0, 0.0], [0.0, -14.063, 0.0], [0.0, 0.0, 30.781]], "elements": ["O", "O", "O", "O", "La", "La", "La", "La", "O", "O", "O", "O", "Si", "Si", "Si", "Si", "O", "O", "O", "O", "O", "O", "O", "O", "O", "O", "O", "O", "La", "La", "La", "La", "La", "La", "La", "La", "O", "O", "O", "O", "O", "O", "O", "O", "O", "O", "O", "O", "Si", "Si", "Si", "Si", "O", "O", "O", "O", "La", "La", "La", "La", "O", "O", "O", "O", "Bi", "Bi", "Bi", "Bi", "Bi", "Bi", "Bi", "Bi", "Bi", "Bi", "Bi", "Bi", "Bi", "Bi", "Bi", "Bi", "Bi", "Bi", "Bi", "Bi", "Bi", "Bi", "Bi", "Bi", "Bi", "Bi", "Bi", "Bi", "Bi", "Bi", "Bi", "Bi", "Bi", "Bi", "Bi", "Bi"], "positions_angstrom": [[-2.059, -3.655, 5.5], [-2.059, -10.687, 5.5], [-1.668, -0.139, 5.501], [-1.668, -7.17, 5.501], [-4.406, -3.76, 5.561], [-4.406, -10.791, 5.561], [-6.784, -0.244, 5.561], [-6.784, -7.275, 5.561], [-4.18, -1.433, 5.518], [-4.18, -8.465, 5.518], [-7.01, -4.949, 5.517], [-7.01, -11.98, 5.517], [-0.591, -3.838, 6.141], [-0.591, -10.869, 6.141], [-3.137, -0.322, 6.142], [-3.137, -7.353, 6.142], [-4.153, -6.03, 6.192], [-4.153, -13.062, 6.192], [-7.038, -2.514, 6.192], [-7.038, -9.546, 6.192], [-0.87, -4.089, 7.774], [-0.87, -11.12, 7.774], [-2.858, -0.572, 7.774], [-2.858, -7.604, 7.774], [-6.56, -0.21, 7.823], [-6.56, -7.241, 7.823], [-4.633, -3.725, 7.822], [-4.633, -10.756, 7.822], [-4.654, -6.041, 8.697], [-4.654, -13.072, 8.697], [-6.54, -2.526, 8.697], [-6.54, -9.557, 8.697], [-0.937, -6.266, 9.002], [-0.948, -13.304, 8.976], [-2.791, -2.756, 8.982], [-2.793, -9.779, 8.993], [-2.842, -5.075, 9.825], [-2.832, -12.102, 9.841], [-0.907, -1.56, 9.835], [-0.898, -8.591, 9.85], [-4.673, -1.271, 9.882], [-4.662, -8.278, 9.92], [-6.544, -4.771, 9.933], [-6.543, -11.803, 9.906], [-0.457, -6.268, 11.525], [-0.453, -13.302, 11.499], [-3.32, -2.743, 11.518], [-3.319, -9.803, 11.493], [-4.358, -1.438, 11.511], [-4.348, -8.494, 11.548], [-6.886, -4.961, 11.562], [-6.88, -11.998, 11.525], [-0.453, -3.801, 12.096], [-0.455, -10.854, 12.084], [-3.328, -0.268, 12.014], [-3.317, -7.352, 12.121], [-0.775, -1.515, 12.128], [-0.746, -8.538, 12.149], [-3.075, -5.034, 12.122], [-2.96, -12.052, 12.136], [-5.787, -1.588, 12.247], [-5.779, -8.646, 12.283], [-5.471, -5.126, 12.322], [-5.458, -12.143, 12.281], [-5.829, -2.634, 14.965], [-2.176, -4.899, 15.455], [-5.799, -7.208, 14.912], [-2.26, -9.67, 15.267], [-5.982, -11.936, 14.971], [-2.196, -0.19, 15.283], [-0.838, -2.513, 16.812], [-4.854, -4.939, 16.85], [-0.837, -7.338, 16.734], [-4.886, -9.565, 16.726], [-0.951, -11.937, 16.862], [-4.857, -0.243, 16.704], [0.065, -0.233, 19.292], [-3.667, -2.576, 19.292], [0.065, -4.92, 19.292], [-3.667, -7.264, 19.292], [0.065, -9.608, 19.292], [-3.667, -11.952, 19.292], [-6.154, -2.576, 20.905], [-2.423, -4.92, 20.905], [-6.154, -7.264, 20.905], [-2.423, -9.608, 20.905], [-6.154, -11.952, 20.905], [-2.423, -0.233, 20.905], [-1.179, -2.576, 23.303], [-4.91, -4.92, 23.303], [-1.179, -7.264, 23.303], [-4.91, -9.608, 23.303], [-1.179, -11.952, 23.303], [-4.91, -0.233, 23.303], [0.065, -0.233, 24.916], [-3.667, -2.576, 24.916], [0.065, -4.92, 24.916], [-3.667, -7.264, 24.916], [0.065, -9.608, 24.916], [-3.667, -11.952, 24.916]]}, "run_times": ["search of a film's placings with PET-MAD (100 atoms): 74 s on 16 vCPUs (AMD EPYC).", "r²SCAN+rVV10 relaxation of a slab, 5 runs (36 to 100 atoms): 75 to 471 s each on 16 vCPUs (AMD EPYC, Intel Xeon).", "r²SCAN+rVV10 levels of a slab (100 atoms): 77 s on 16 vCPUs (AMD EPYC)."]}